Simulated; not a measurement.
{"formula": "Ta2Mn3Ni", "space_group": "R-3m", "property": "magnetic moments under pressure", "method": {"name": "r²SCAN, from cells of slightly less and more volume with the shape and atoms relaxed, at 0 K", "program": "dft", "known_error": "In our tests of r²SCAN on three strongly magnetic metals, the net moment's fall with pressure was within 12% of the measured one in two of them, but three times too small in YFe₂, and in 29 crystals whose d ln m/d ln V was 1 or more, another meta-GGA found no magnetic order in half, and typically differed by a factor of two in the rest."}, "notes": ["r²SCAN can give V, Cr or Mn moments that are too large, or that the real metal lacks, and may then make it far too soft. In one test, on ten metals in which a third or more of the atoms were of those elements and had at least 1 μB, three bulk moduli were 24 to 43% below the measured ones, and the rest within 18%.", "The values leave out spin–orbit coupling.", "The remaining notes are on the crystal's structure and ground state.", "r²SCAN can give a metal moments that are too large, or that the real one lacks, and can choose the wrong order."], "caution": "Some of these results are doubtful; see the notes after them.", "values": {"log_moment_slope_with_log_volume": 1.89, "hydrostatic_bulk_modulus_GPa": 144}, "structure": {"cell": {"a": 4.931, "c": 11.923}, "sites": [["Ta", "6c", 0, 0, 0.3758], ["Mn", "9d", 0.5, 0, 0.5], ["Ni", "3a", 0, 0, 0]], "relaxed_in": "r²SCAN", "starting_structure": "a calculated one from the Alexandria database"}, "ground_state": {"method": "r²SCAN", "program": "dft", "energy_above_hull_meV_per_atom": 63, "magnetic_order": "antiferromagnetic"}, "notes_on_the_results": {"notes": ["With 2% less and more volume (steps of 0.02 in ln V), and the shape and atoms relaxed, in the same magnetic order, the pressure changes by +2.87 and −2.90 GPa, which is a bulk modulus of 144 GPa. Each 1% of volume changes a by 0.39% and c by 0.23%.", "The integral of the spin density's size, which is 1.64 μB per atom, changes by −4.14% when squeezed and by +3.41% when stretched, so d ln m/d ln V is 1.89.", "Its elastic constants didn't settle whether the structure is mechanically stable, and these results are for it with its symmetry kept.", "The remaining notes are on the crystal's structure and ground state.", "A non-collinear magnetic order, of which none was calculated, is likely to be lower.", "In its magnetic order, a distortion strains the crystal by up to 1.7%, which is averaged out in the structure that is given."]}, "run_times": {"this_property": ["r²SCAN relaxation in a fixed cell, 9 runs (12 atoms, 500 k-points, spin-polarised): from 42 s to 1.8 min (both of those: 3 steps) on 16 vCPUs, summing to 11 min."]}}